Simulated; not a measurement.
{"material": "amorphous SiO₂/largely crystalline HfO₂ with an oxide layer of 75% Y and 25% La", "family": "dipole layers between amorphous silica and largely crystalline hafnia", "design": {"dopant": "Y", "codopant": "La", "share": 25}, "added_cations_1e14_per_cm2": {"La": 1.81, "Y": 5.44}, "method": "Learned potentials made this structure. NEP89 quenched the two films, and PET-MAD relaxed them, and then, with every mass set to 25 u, melted the middle of the stack at 5000 K, held it at 3200 K for 4.5 ps, cooled it to 1400 K in 9 ps and then to 100 K, and relaxed it. r²SCAN at 500 eV (PAW, Γ point, dipole correction) then relaxed it for up to 12 steps, towards 0.12 eV/Å. Atoms tagged 0 stayed where the potentials put them, and those tagged 2 moved as one body. The undoped stacks' and crystalline oxides' values were calculated beforehand in the DFT code, with the same PAW files. A threshold shift is the vacuum step of a blank, which is the same stack with a layer of HfO₂, less this stack's.", "check_against_measurements": "This method missed its check: for six elements, differences between mean shifts were 0.32 V off, where 0.25 was allowed and predicting no change gives 0.44. That supports a large change's direction, and not its size. The other quantities are unchecked. Measured with Y alone, in other stacks: −0.14 V for 0.1 nm of its oxide, and −0.22 V for 0.7 nm (Zheng et al., IEEE Transactions on Electron Devices, 2022).", "limits": "There is no silicon channel, gate metal or fixed charge, and the layer was put at the interface by hand. The potentials have no explicit long-range electrostatics. PET-MAD's energies favour large dipoles more than r²SCAN's do, so it probably exaggerates differences between layers. The slab's free faces can set its gap. The melt's height is fixed by an assumed volume for each oxide, which the added thickness mostly repeats.", "note": "This is one small glass. Its step scatters from glass to glass by 0.6 to 1.2 V, depending on the layer, so only the mean of many is a prediction. A state's shares are as the DFT code divides it among the atoms, and another division would give other shares.", "zero_of_the_shifts": "The blank only adds HfO₂ to HfO₂, which should shift nothing, yet its vacuum step lies 0.26 ± 0.05 V from that of the stack with no layer, for an unknown cause. So the zero of these shifts is unsure by about that much, and those from the blank were mostly more negative than the measured ones.", "threshold_shift_of_all_cells_V": {"mean": -0.357, "standard_error": 0.072, "cells": 128, "mean_from_the_stack_with_no_layer": -0.092}, "r2SCAN": {"vacuum_step_hafnia_less_silica_eV": -0.029, "slab_gap_eV": 4.14, "highest_filled_state_shares": {"O": 0.93, "Si": 0.0, "Hf": 0.06, "La": 0.0, "Y": 0.0}, "lowest_empty_state_shares": {"O": 0.43, "Si": 0.05, "Hf": 0.05, "La": 0.38, "Y": 0.09}, "threshold_shift_V": -0.425, "largest_force_left_eV_per_angstrom": 0.078, "dopants": {"La": {"effective_coordination_number": 5.09, "oxygen_bond_angstrom": 2.402, "share_of_its_oxygens_on_Si": 0.45, "share_of_its_oxygens_on_Hf": 0.45}, "Y": {"effective_coordination_number": 5.16, "oxygen_bond_angstrom": 2.265, "share_of_its_oxygens_on_Si": 0.43, "share_of_its_oxygens_on_Hf": 0.61}}, "Si_O_Si_bridges": 43, "oxygens_on_one_Si": 10, "O_O_bonds": 0}, "structure_from_the_learned_potentials": {"cell_angstrom": [10.5, 10.5, 30.0], "elements": "O O Si Si Si O O O Si O O Si O O Si O Si O Si Si O O O O O Si O Si O O O O Si O Si Si O O Si O O O O Si O O O O O O Si O O Si O O O O O O Si O Si O Si Si O O O Si Si O O O O O O O Hf O O Hf O Hf O Hf Hf O Hf O Hf Hf O O Hf O O O Hf O O O O O O Hf O O Hf O O Hf O O Hf O Hf O Hf O Hf Hf Hf O Hf O Hf O O O Hf O O O O O O O O O Hf O O Hf La O O Y O La O Y O O Y O Y Y Y O O O O O", "tags": "11100011100110011011101000011110000000100010011110101111001111101011100022111121112122111221121122212221122111211111211112212211121212112211111211111111111111111111", "positions_angstrom": [[4.264, 0.633, 10.905], [10.386, 1.289, 9.439], [0.634, 6.565, 11.384], [5.177, 0.056, 7.144], [10.236, 8.836, 7.53], [8.065, 0.122, 8.843], [2.898, 3.939, 12.193], [1.511, 10.209, 10.764], [7.71, 10.252, 11.972], [1.141, 4.42, 7.924], [4.697, 5.555, 5.964], [2.068, 2.57, 12.258], [9.192, 10.422, 11.289], [2.021, 5.082, 5.559], [1.091, 3.98, 6.357], [1.684, 7.712, 11.885], [4.093, 0.368, 12.472], [6.965, 6.523, 7.107], [9.442, 0.015, 9.703], [4.763, 4.069, 9.575], [1.196, 6.185, 9.88], [5.476, 10.496, 8.707], [7.954, 6.843, 9.526], [4.266, 1.364, 6.745], [8.49, 2.088, 7.114], [3.159, 6.142, 6.089], [2.283, 10.496, 5.774], [5.546, 0.984, 10.001], [0.445, 5.399, 12.42], [1.962, 2.24, 10.68], [5.152, 4.692, 11.044], [9.384, 10.019, 6.734], [2.674, 8.983, 6.287], [4.204, 9.258, 6.865], [2.622, 1.268, 6.757], [8.585, 3.684, 6.771], [8.774, 4.814, 7.951], [2.877, 6.382, 7.677], [1.458, 1.036, 9.773], [6.706, 0.15, 6.538], [2.934, 7.616, 5.406], [1.292, 8.655, 7.119], [1.051, 9.805, 13.5], [8.154, 0.487, 7.265], [1.854, 2.555, 6.179], [7.318, 8.668, 11.532], [3.211, 4.462, 9.383], [3.036, 1.457, 13.031], [5.389, 4.029, 15.756], [9.471, 7.399, 7.337], [4.411, 4.36, 12.466], [7.084, 4.106, 6.18], [7.615, 6.276, 12.207], [6.206, 3.426, 14.484], [6.778, 0.75, 11.056], [5.395, 10.363, 13.266], [10.009, 3.853, 5.924], [5.543, 4.683, 8.327], [3.314, 9.427, 12.438], [9.763, 7.459, 11.254], [8.187, 7.3, 11.068], [4.396, 5.667, 13.399], [1.717, 9.301, 12.101], [2.164, 1.002, 8.317], [7.74, 5.945, 13.819], [2.068, 5.464, 8.74], [0.667, 2.552, 13.036], [5.294, 2.524, 9.578], [7.379, 4.359, 13.899], [8.352, 6.4, 7.97], [6.032, 5.204, 6.854], [10.206, 9.215, 9.111], [9.41, 3.309, 22.95], [1.904, 10.169, 22.331], [9.996, 1.662, 21.084], [10.244, 6.159, 18.761], [7.533, 9.207, 20.782], [4.841, 7.009, 18.916], [3.347, 8.57, 22.78], [3.858, 0.439, 15.586], [7.655, 4.59, 21.054], [0.706, 7.324, 17.398], [9.989, 8.653, 24.594], [5.875, 3.555, 21.23], [1.935, 1.574, 24.256], [3.116, 1.533, 22.593], [3.465, 8.623, 19.045], [4.953, 5.654, 21.364], [6.858, 2.904, 17.36], [4.164, 3.351, 22.746], [8.722, 1.39, 22.745], [0.737, 10.5, 20.534], [2.164, 6.908, 18.885], [6.846, 4.725, 23.49], [5.955, 10.414, 21.668], [8.284, 1.476, 17.436], [9.801, 7.003, 22.709], [7.248, 7.716, 24.521], [5.972, 6.589, 23.569], [0.213, 8.603, 20.179], [9.915, 10.144, 22.455], [1.54, 3.525, 22.456], [2.016, 8.621, 24.41], [6.952, 1.899, 21.859], [2.615, 10.394, 19.389], [0.661, 6.896, 24.17], [1.758, 6.785, 22.471], [2.077, 1.875, 20.719], [6.241, 7.531, 20.429], [2.164, 5.004, 20.606], [1.927, 5.0, 24.479], [3.63, 1.699, 19.204], [7.858, 4.723, 17.266], [5.198, 3.138, 13.231], [0.023, 1.92, 17.388], [5.243, 9.356, 19.844], [8.755, 5.213, 22.711], [9.055, 6.129, 14.71], [0.585, 3.323, 20.623], [6.856, 3.351, 19.255], [0.838, 6.736, 20.526], [3.058, 5.146, 22.77], [0.547, 3.358, 24.15], [4.318, 3.559, 19.806], [8.417, 8.512, 23.116], [9.931, 1.392, 24.438], [2.402, 9.677, 15.382], [10.071, 5.095, 21.006], [10.084, 2.771, 15.598], [7.414, 10.306, 23.114], [3.689, 5.381, 19.272], [9.951, 5.183, 24.491], [3.506, 4.805, 17.431], [5.432, 8.361, 22.332], [7.442, 6.914, 22.087], [2.976, 8.116, 20.888], [3.977, 6.736, 23.831], [4.343, 10.493, 23.018], [6.872, 9.081, 16.746], [0.814, 0.441, 15.915], [8.522, 4.918, 19.226], [7.576, 6.793, 19.068], [4.687, 1.372, 20.921], [0.723, 10.242, 24.044], [5.052, 7.794, 12.991], [10.083, 3.391, 18.836], [1.209, 6.303, 15.836], [3.407, 5.881, 15.526], [2.429, 4.072, 14.912], [8.331, 9.772, 18.514], [3.646, 8.083, 14.79], [10.106, 1.01, 14.174], [5.041, 1.845, 17.683], [9.491, 8.236, 17.065], [0.34, 4.603, 14.458], [6.648, 6.924, 14.566], [7.758, 6.983, 16.605], [6.145, 0.035, 15.345], [3.444, 2.703, 16.172], [10.403, 0.386, 18.725], [2.076, 2.262, 17.864], [6.808, 2.094, 15.18], [2.293, 8.731, 17.156], [8.015, 0.011, 13.54]]}, "structure_after_r2SCAN": {"cell_angstrom": [10.5, 10.5, 30.0], "elements": "O O Si Si Si O O O Si O O Si O O Si O Si O Si Si O O O O O Si O Si O O O O Si O Si Si O O Si O O O O Si O O O O O O Si O O Si O O O O O O Si O Si O Si Si O O O Si Si O O O O O O O Hf O O Hf O Hf O Hf Hf O Hf O Hf Hf O O Hf O O O Hf O O O O O O Hf O O Hf O O Hf O O Hf O Hf O Hf O Hf Hf Hf O Hf O Hf O O O Hf O O O O O O O O O Hf O O Hf La O O Y O La O Y O O Y O Y Y Y O O O O O", "tags": "11100011100110011011101000011110000000100010011110101111001111101011100022111121112122111221121122212221122111211111211112212211121212112211111211111111111111111111", "positions_angstrom": [[4.251, 0.626, 10.896], [10.378, 1.3, 9.399], [0.623, 6.584, 11.333], [5.177, 0.056, 7.144], [10.236, 8.836, 7.53], [8.065, 0.122, 8.843], [2.899, 3.935, 12.12], [1.507, 10.206, 10.713], [7.698, 10.268, 11.941], [1.141, 4.42, 7.924], [4.697, 5.555, 5.964], [2.049, 2.581, 12.222], [9.189, 10.461, 11.274], [2.021, 5.082, 5.559], [1.091, 3.98, 6.357], [1.704, 7.712, 11.804], [4.079, 0.378, 12.468], [6.965, 6.523, 7.107], [9.446, 0.026, 9.691], [4.754, 4.063, 9.56], [1.166, 6.219, 9.82], [5.476, 10.496, 8.707], [7.946, 6.866, 9.495], [4.266, 1.364, 6.745], [8.49, 2.088, 7.114], [3.159, 6.142, 6.089], [2.283, 10.496, 5.774], [5.528, 0.99, 10.001], [0.449, 5.392, 12.332], [1.956, 2.247, 10.642], [5.168, 4.698, 11.004], [9.384, 10.019, 6.734], [2.674, 8.983, 6.287], [4.204, 9.258, 6.865], [2.622, 1.268, 6.757], [8.585, 3.684, 6.771], [8.774, 4.814, 7.951], [2.877, 6.382, 7.677], [1.443, 1.043, 9.756], [6.706, 0.15, 6.538], [2.934, 7.616, 5.406], [1.292, 8.655, 7.119], [0.99, 9.777, 13.417], [8.154, 0.487, 7.265], [1.854, 2.555, 6.179], [7.314, 8.704, 11.45], [3.205, 4.471, 9.376], [3.009, 1.468, 13.007], [5.466, 3.993, 15.629], [9.471, 7.399, 7.337], [4.406, 4.357, 12.409], [7.084, 4.106, 6.18], [7.578, 6.301, 12.118], [6.261, 3.398, 14.346], [6.772, 0.785, 11.039], [5.393, 10.37, 13.234], [10.009, 3.853, 5.924], [5.543, 4.683, 8.327], [3.284, 9.448, 12.437], [9.757, 7.491, 11.234], [8.185, 7.335, 11.027], [4.388, 5.669, 13.32], [1.702, 9.296, 12.046], [2.164, 1.002, 8.317], [7.73, 5.927, 13.715], [2.068, 5.464, 8.74], [0.629, 2.554, 12.952], [5.257, 2.514, 9.547], [7.409, 4.334, 13.721], [8.352, 6.4, 7.97], [6.032, 5.204, 6.854], [10.206, 9.215, 9.111], [9.539, 3.274, 22.744], [2.034, 10.134, 22.126], [10.14, 1.631, 20.896], [10.348, 6.118, 18.583], [7.66, 9.161, 20.601], [4.964, 6.955, 18.686], [3.476, 8.534, 22.574], [3.836, 0.416, 15.466], [7.783, 4.554, 20.841], [0.76, 7.328, 17.255], [10.118, 8.618, 24.389], [6.008, 3.516, 21.028], [2.064, 1.539, 24.05], [3.245, 1.498, 22.388], [3.583, 8.577, 18.843], [5.097, 5.631, 21.153], [6.962, 2.882, 17.173], [4.293, 3.316, 22.54], [8.851, 1.355, 22.54], [0.875, 10.466, 20.337], [2.286, 6.863, 18.675], [6.975, 4.69, 23.285], [6.082, 10.374, 21.475], [8.35, 1.418, 17.243], [9.93, 6.968, 22.503], [7.377, 7.681, 24.316], [6.101, 6.554, 23.364], [0.38, 8.559, 19.947], [10.044, 10.109, 22.249], [1.669, 3.49, 22.251], [2.145, 8.586, 24.204], [7.08, 1.857, 21.636], [2.754, 10.348, 19.201], [0.791, 6.86, 23.964], [1.888, 6.75, 22.266], [2.207, 1.839, 20.516], [6.343, 7.476, 20.236], [2.296, 4.974, 20.411], [2.057, 4.965, 24.274], [3.757, 1.657, 19.01], [7.949, 4.701, 17.087], [5.192, 3.116, 13.141], [0.1, 1.891, 17.242], [5.379, 9.306, 19.627], [8.884, 5.178, 22.505], [9.059, 6.139, 14.572], [0.711, 3.285, 20.43], [6.957, 3.302, 19.063], [0.965, 6.687, 20.339], [3.188, 5.111, 22.565], [0.676, 3.322, 23.945], [4.435, 3.518, 19.601], [8.547, 8.477, 22.91], [10.06, 1.357, 24.232], [2.393, 9.66, 15.244], [10.208, 5.054, 20.821], [10.097, 2.775, 15.482], [7.544, 10.271, 22.908], [3.803, 5.34, 19.071], [10.08, 5.148, 24.285], [3.551, 4.727, 17.256], [5.561, 8.326, 22.127], [7.57, 6.878, 21.882], [3.134, 8.06, 20.683], [4.106, 6.701, 23.626], [4.472, 10.458, 22.812], [6.896, 9.046, 16.625], [0.84, 0.447, 15.779], [8.637, 4.89, 19.032], [7.698, 6.781, 18.879], [4.805, 1.322, 20.714], [0.852, 10.207, 23.838], [5.078, 7.806, 12.934], [10.167, 3.367, 18.664], [1.228, 6.31, 15.686], [3.407, 5.872, 15.41], [2.433, 4.059, 14.775], [8.412, 9.727, 18.366], [3.68, 8.064, 14.704], [10.051, 1.014, 14.096], [5.157, 1.759, 17.446], [9.544, 8.216, 16.9], [0.329, 4.601, 14.377], [6.621, 6.855, 14.488], [7.783, 6.975, 16.481], [6.116, 0.064, 15.356], [3.476, 2.69, 16.001], [10.488, 0.366, 18.568], [2.157, 2.231, 17.715], [6.905, 2.074, 14.998], [2.321, 8.736, 17.004], [8.006, -0.026, 13.504]]}, "run_times": ["melt and quench of 2 cells with the learned potential PET-MAD, 64 runs (164 atoms): 2,254 to 5,238 s each on 4 vCPUs (AMD EPYC, Intel Xeon).", "r²SCAN relaxation, 128 runs (164 atoms): 128 to 759 s each on 16 vCPUs (AMD EPYC, Intel Xeon).", "HSE06 single point, 4 runs (164 atoms): 476 to 512 s each on 16 vCPUs (AMD EPYC)."]}